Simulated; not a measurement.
{"formula": "Y4CoSe3", "space_group": "P2/c", "property": "orbital make-up of the electronic states", "method": {"name": "r²SCAN, with Löwdin's projections of the states", "program": "our DFT code", "known_error": "In our tests on 61 crystals, our DFT code and VASP agreed within 0.05 eV on a centre and 1 point on a share nine times in ten, but another choice of orbitals often changes a share by 10 to 60% of itself, and typically moves a centre by 0.1 eV, or by 0.3 for an early metal's d and 0.7 for a metal's p."}, "notes": ["Our DFT code projects the states on free atoms' orbitals, made orthogonal by Löwdin's method, and our own script averages over energy, so counts and shares are approximate.", "A shell's centre is the mean energy of the middle 80% of its filled states, over all its element's atoms, and its marks are the means around their 10% and 90% points. Its count includes its share of the bonds, so a formally empty shell has one too.", "Energies are from the valence-band top, and states are counted down to −12 eV, or −17 for Y 4d and Se 4p. A shell may have gaps between its marks, so its centre is a mean and needn't be a level. Weight in a distant band can pull a mark far out, and the centre too.", "The shares of the highest filled and the lowest empty state are means over any states that are degenerate with them. Those within 0.3 eV can differ, since a flatter band nearby can outweigh that state.", "The rest of the states lies in shells that aren't named, such as most elements' outer s, or in no orbital, as between the atoms. Most metals' empty p shells aren't projected on, so their neighbours' counts and shares take in part of that weight.", "The d shell of Y is wide enough to take in part of the neighbours' states, so its weight in the filled states can be too high.", "These states are calculated without spin–orbit coupling, which would split Se 4p.", "The remaining notes are on the crystal's structure and ground state.", "r²SCAN can choose the wrong magnetic order, or give one to a crystal that really has none."], "caution": "The crystal's structure or ground state is in some doubt; see the notes after the results.", "structure": {"cell": {"a": 7.192, "b": 8.21, "c": 6.949, "beta": 109.28}, "sites": [["Y", "4g", 0.2221, 0.1142, 0.0023], ["Y", "4g", 0.2311, 0.346, 0.4769], ["Co", "2e", 0, 0.1196, 0.25], ["Se", "2e", 0, 0.6151, 0.25], ["Se", "2f", 0.5, 0.3849, 0.25], ["Se", "2f", 0.5, 0.875, 0.25]], "relaxed_in": "r²SCAN", "starting_structure": "a calculated one from the Alexandria database"}, "values": {"filled_shells": {"Y 4d": {"electrons_per_atom": 2.0, "centre_eV": -2.54, "lower_mark_eV": null, "upper_mark_eV": -0.3}, "Co 3d": {"electrons_per_atom": 7.9, "centre_eV": -1.45, "lower_mark_eV": -2.0, "upper_mark_eV": -0.9}, "Se 4p": {"electrons_per_atom": 4.7, "centre_eV": -4.14, "lower_mark_eV": -5.3, "upper_mark_eV": -2.9}}, "shares_within_0.3_eV_of_the_valence_band_top_percent": {"Y 4d": 65, "Co 3d": 9, "Se 4p": 7, "the rest": 19}, "shares_within_0.3_eV_of_the_conduction_band_bottom_percent": {"Y 4d": 75, "Co 3d": 10, "Se 4p": 4, "the rest": 11}, "shares_of_the_highest_filled_state_percent": {"Y 4d": 60, "Co 3d": 13, "Se 4p": 10, "the rest": 18}, "shares_of_the_lowest_empty_state_percent": {"Y 4d": 77, "Co 3d": 6, "Se 4p": 3, "the rest": 13}}, "ground_state": {"method": "r²SCAN", "program": "our DFT code", "energy_above_hull_meV_per_atom": 30, "magnetic_order": "antiferromagnetic"}, "notes_on_the_results": {"notes": ["Part of Y 4d lies far down, among the s bands, which pull its lower mark down to −7.9 eV, so that isn't given as a value.", "The remaining notes are on the crystal's structure and ground state.", "Calculated moments can open a gap as narrow as this crystal's in one that is really a metal, as r²SCAN's do in TaSe₂, though a real gap may also be wider."]}, "run_times": {"this_property": ["Our DFT code, r²SCAN single point with density of states (32 atoms, 45 k-points, 324-point k-mesh for the density of states, spin-polarised): 5.4 min on 16 vCPUs (AMD EPYC)."]}}